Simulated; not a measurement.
{"formula": "SrPrCuTe3", "space_group": "Cmcm", "property": "band gap", "method": {"name": "HSE06, without phonons or spin–orbit coupling, but for the values that name the coupling", "program": "our DFT code", "known_error": "In our tests on 80 compounds of Cu or Ag, HSE06 missed the measured gap by 0.35 eV on average, and was usually too narrow."}, "notes": ["Real 4f levels can lie within the gap, and absorb light below it.", "Coordinates of k are in the reciprocal axes of the conventional cell.", "The remaining notes are on the crystal's structure and ground state.", "Pr is calculated as trivalent, with its 4f electrons held in the core, so their moment and levels are left out. Its PAW file is pslibrary's, regenerated with an added f projector that was set by agreement with VASP.", "The ground state's values with spin–orbit coupling are our DFT code's without it, plus the changes that VASP finds in r²SCAN, since our DFT code can't add it with our PAW files that hold 4f electrons in the core."], "caution": "The crystal's structure or ground state is in some doubt; see the notes after the results.", "values": {"band_gap_eV": 1.11, "gap_type": "indirect", "valence_top_at": "Γ", "conduction_bottom_at": "zone-boundary point k = (0, 1, 0)", "least_direct_gap_eV": 1.45, "least_direct_gap_at": "zone-boundary point k = (0, 1, 0)", "band_gap_with_spin_orbit_eV": 0.92, "least_direct_gap_with_spin_orbit_eV": 1.29}, "structure": {"cell": {"a": 4.396, "b": 14.471, "c": 11.697}, "sites": [["Sr", "4c", 0, 0.2474, 0.25], ["Pr", "4a", 0, 0, 0], ["Cu", "4c", 0, 0.5296, 0.25], ["Te", "4c", 0, 0.9206, 0.25], ["Te", "8f", 0, 0.3552, 0.5744]], "relaxed_in": "r²SCAN+rVV10", "starting_structure": "a calculated one from the Open Quantum Materials Database"}, "ground_state": {"method": "r²SCAN+rVV10", "program": "our DFT code", "energy_above_hull_meV_per_atom": 26, "band_gap_eV": 0.75, "band_gap_with_spin_orbit_eV": 0.57, "magnetic_order_without_4f_moments": "none"}, "notes_on_the_results": {"notes": ["The gap with spin–orbit coupling is HSE06's, less the 0.19 eV that the coupling takes from the gap in VASP's r²SCAN on this structure. That is only an estimate, and may be too wide, since VASP's band edges weren't searched for. The least direct gap with it is estimated in the same way. The coupling can't be added in our DFT code, since our PAW files with 4f electrons in the core are only scalar-relativistic.", "The remaining notes are on the crystal's structure and ground state.", "The ground state's band edges weren't searched for again with spin–orbit coupling, so its gap with that may be too wide."]}, "run_times": {"this_property": ["Our DFT code, HSE06 single point with band energies (12 atoms, 48 k-points, bands at 1 k-point): 1.8 min on 16 vCPUs (AMD EPYC).", "Our DFT code, HSE06 single point (12 atoms, 48 k-points): 2.2 min on 16 vCPUs (AMD EPYC).", "Together these used 65 vCPU-minutes."]}}